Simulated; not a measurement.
{"formula": "C13H13NO2S", "space_group": "P-1", "property": "effective masses", "method": {"name": "r²SCAN+rVV10 without spin–orbit coupling or phonons, as the bare bands' conductivity masses, averaged over each edge's carriers at 300 K", "program": "The DFT code and BoltzTraP2 26.3.1"}, "notes": ["A carrier's mass is the harmonic mean over directions.", "The distance to the next band is the least at one k-point, among the states within 0.1 eV of the edge.", "A density-of-states mass gives the effective density of states at 300 K, and can lie under the conductivity mass where a band isn't parabolic.", "Values are capped at 50 mₑ. A heavier mass is only rough, and the interpolation's noise can make it far too light.", "Coordinates of k are in the reciprocal axes of the conventional cell.", "The remaining notes are on the crystal's structure and ground state.", "In a crystal of molecules, the gap in r²SCAN+rVV10 was typically 35 to 45% narrower than by G₀W₀ in our tests."], "values": {"electron_mass_mₑ": 4.6, "electron_masses_by_direction_mₑ": {"at 2° from [011]": 1.9, "at 13° from the normal to the bc plane": 8.4, "at 16° from [1−11]": 43}, "electron_density_of_states_mass_mₑ": 7.1, "effective_density_of_conduction_states_at_300_K_per_cm3": 4.7e+20, "conduction_bottom_at": "zone-boundary point k = (0, 0.5, 0)", "distance_to_the_next_conduction_band_eV": 0.08, "hole_mass_mₑ": 27, "hole_masses_by_direction_mₑ": {"at 8° from the normal to the ab plane": 14, "at 17° from the normal to the bc plane": 44, "at 16° from b": "over 50"}, "hole_density_of_states_mass_mₑ": 14, "effective_density_of_valence_states_at_300_K_per_cm3": 1.3e+21, "valence_top_at": "zone-boundary point k = (0, 0, 0.5)", "distance_to_the_next_valence_band_eV": 0.0}, "structure": {"cell": {"a": 7.158, "b": 8.218, "c": 10.271, "alpha": 104.56, "beta": 99.14, "gamma": 93.18}, "sites": [["C", "2i", 0.0662, 0.1785, 0.3538], ["C", "2i", 0.1769, 0.7668, 0.971], ["C", "2i", 0.1792, 0.8118, 0.1111], ["C", "2i", 0.193, 0.9136, 0.3924], ["C", "2i", 0.2059, 0.7509, 0.3338], ["C", "2i", 0.1992, 0.0444, 0.3139], ["C", "2i", 0.2154, 0.6042, 0.9099], ["C", "2i", 0.2151, 0.6955, 0.1898], ["C", "2i", 0.2512, 0.4867, 0.9866], ["C", "2i", 0.2506, 0.5319, 0.126], ["C", "2i", 0.2793, 0.3165, 0.7727], ["C", "2i", 0.3179, 0.1884, 0.9661], ["C", "2i", 0.4032, 0.1239, 0.335], ["H", "2i", 0.0812, 0.8776, 0.6705], ["H", "2i", 0.0807, 0.2754, 0.2993], ["H", "2i", 0.1022, 0.2375, 0.4636], ["H", "2i", 0.1439, 0.8576, 0.9127], ["H", "2i", 0.19, 0.9609, 0.5002], ["H", "2i", 0.196, 0.1551, 1.0092], ["H", "2i", 0.2095, 0.6576, 0.3923], ["H", "2i", 0.2764, 0.4415, 0.1861], ["H", "2i", 0.3407, 0.0826, 0.8842], ["H", "2i", 0.41, 0.2205, 0.279], ["H", "2i", 0.4446, 0.2202, 0.0457], ["H", "2i", 0.4529, 0.1829, 0.4438], ["H", "2i", 0.497, 0.0275, 0.3017], ["O", "2i", 0.1311, 0.9685, 0.1675], ["O", "2i", 0.304, 0.1923, 0.6862], ["N", "2i", 0.2836, 0.3301, 0.9086], ["S", "2i", 0.2299, 0.5155, 0.7395]], "relaxed_in": "r²SCAN+rVV10", "starting_structure": "a measured one from the Crystallography Open Database"}, "ground_state": {"method": "r²SCAN+rVV10", "program": "dft", "energy_above_hull_meV_per_atom": 177, "magnetic_order": "none"}, "notes_on_the_results": {"notes": ["The conduction band comes within 0.02 eV of its bottom at the zone-boundary point k = (0, 0, 0.5) too.", "Holes, whose edge lies at the zone-boundary point k = (0, 0, 0.5): 13.6 mₑ at 8° from the normal to the ab plane, 44.4 at 17° from the normal to the bc plane and 70 at 16° from b, with a harmonic mean of 27.2. Their density-of-states mass, with all bands and valleys, is 13.9 mₑ. At the edge's own wavevector, the next band lies 0.13 eV lower. Among the states within 0.1 eV of the edge, that vertical distance falls to zero.", "The remaining notes are on the crystal's structure and ground state.", "Its volume ends 7% smaller than in the measured structure from which it began. The calculation leaves out thermal and zero-point expansion."], "on_the_method": {"known_error": "We have no test on crystals of molecules or on bands as narrow as its electrons' and holes', whose masses depend strongly on the functional, and whose real carriers often hop as small polarons."}}, "run_times": {"this_property": ["r²SCAN+rVV10 single point with band energies, 6 runs (60 atoms, 18 k-points): from 15 s (bands at 1 k-point) to 80 s (bands at 320 k-points) on 16 vCPUs (Intel Xeon), summing to 4.8 min.", "BoltzTraP2, band interpolation and Boltzmann transport (60 atoms, 4 bands, 552 irreducible k-points): 5 s on 4 vCPUs (Intel Xeon).", "Together these used 77 vCPU-minutes."]}}